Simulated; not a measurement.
{"formula": "NaCa2SbBr8", "space_group": "P2/m", "property": "relaxed structure and formation energy", "method": {"name": "r²SCAN+rVV10", "program": "dft"}, "notes": ["A learned potential took the relaxation's first steps, and DFT finished it. No distortion of lower symmetry was looked for, except any that an order of spins or orbitals brings, so the crystal may be unstable against one.", "The values with spin–orbit coupling rest on a further run, with no atom moved. All the others leave it out.", "The hull is built from a list of measured and predicted phases of these elements, in the same method. Most of those were relaxed by a learned potential and then loosely by DFT, which in a few left the potential's cell as it was.", "A label such as Br1 counts that element's sites, in the structure's order.", "The formation energy is relative to bcc Na, fcc Ca, rhombohedral Sb and solid Br₂.", "Our list of phases has no other structure of this formula, so none was compared.", "The gap of a halide in r²SCAN+rVV10 is typically 25 to 35% too narrow, by our tests."], "structure": {"cell": {"a": 6.457, "b": 8.582, "c": 6.865, "beta": 90.24}, "sites": [["Na", "1a", 0, 0, 0], ["Ca", "2l", 0.5, 0.2424, 0.5], ["Sb", "1b", 0, 0.5, 0], ["Br", "2m", 0.2574, 0, 0.3414], ["Br", "2n", 0.2482, 0.5, 0.3449], ["Br", "4o", 0.2447, 0.2612, 0.8468]], "relaxed_in": "r²SCAN+rVV10", "before_relaxation": {"source": "a calculated one from the Alexandria database", "space_group": "P2/m", "cell": {"a": 6.64, "b": 8.799, "c": 6.958, "beta": 90.28}, "sites": [["Na", "1a", 0, 0, 0], ["Ca", "2l", 0.5, 0.2424, 0.5], ["Sb", "1b", 0, 0.5, 0], ["Br", "2m", 0.2724, 0, 0.3361], ["Br", "2n", 0.2596, 0.5, 0.3354], ["Br", "4o", 0.2328, 0.2645, 0.8383]]}}, "values": {"formation_energy_eV_per_atom": -1.636, "energy_above_hull_meV_per_atom": 34, "cohesive_energy_eV_per_atom": 3.32, "band_gap_eV": 2.68, "gap_is_direct": true, "least_direct_gap_eV": 2.68, "density_g_per_cm3": 3.77, "volume_Å3_per_atom": 31.7, "magnetic_order": "none", "formation_energy_with_spin_orbit_eV_per_atom": -1.63, "band_gap_with_spin_orbit_eV": 2.59, "least_direct_gap_with_spin_orbit_eV": 2.59, "dimensions_of_bonding": 3, "is_polar": false, "nearest_neighbours_Å": {"Sb–Br": 2.8, "Ca–Br": 2.82, "Na–Br": 2.87}, "neighbours": {"Na": "6 Br (2 at 2.87 and 4 at 2.94 Å) [NaBr₆ octahedron, angles 81 to 99°]", "Ca": "6 Br (2 at 2.82, 2 at 2.91 and 2 at 2.94 Å) [CaBr₆ octahedron, angles 83 to 96°]", "Sb": "6 Br (4 at 2.80 and 2 at 2.85 Å) [SbBr₆ octahedron, angles 86 to 94°]", "Br1": "2 Ca at 2.82 Å and 1 Na at 2.87 Å", "Br2": "1 Sb at 2.85 Å and 2 Ca at 2.94 Å", "Br3": "1 Sb at 2.80 Å, 1 Ca at 2.91 Å and 1 Na at 2.94 Å"}, "lowest_mixture_of_other_formulas": [{"formula": "CaBr2", "space_group": "R-3m", "share_of_atoms": 0.5, "formation_energy_eV_per_atom": -2.298, "structure_is_from": "Alexandria"}, {"formula": "SbBr3", "space_group": "Pnma", "share_of_atoms": 0.333, "formation_energy_eV_per_atom": -0.663, "structure_is_from": "the Materials Project"}, {"formula": "NaBr", "space_group": "Fm-3m", "share_of_atoms": 0.167, "formation_energy_eV_per_atom": -1.8, "structure_is_from": "the Materials Project"}], "energy_above_that_mixture_meV_per_atom": 34}, "notes_on_the_results": {"notes": ["Through its 6 Br, Na shares edges with 2 Sb, and corners with 8 Ca. Through its 6 Br, Ca shares edges with 2 Ca, and corners with 4 Na and 4 Sb. Through its 6 Br, Sb shares edges with 2 Na, and corners with 8 Ca.", "The CaBr₂ in the mixture lies 7 meV per atom below a measured form, which is in space group Pnnm (COD 4031227).", "No moments survive from a start with parallel spins.", "The band gap is direct, at the zone-boundary point k = (0.5, 0.5, 0). Here k is in the reciprocal axes of the conventional cell."], "on_the_method": {"known_error": "On compounds with a large volume per atom in our tests, it missed measured formation enthalpies by 0.06 eV per atom and volumes by 1.7% on average. Its competing phases and elements may have used any of our builds. Put on one zero, their energies agreed within 0.13 meV per atom in nine of ten, but about one magnetic run in fifty ended in another state."}}, "run_times": {"relaxation_and_ground_state": ["The learned potential PET-MAD, first guess at the structure, which DFT may not use (12 atoms): 13 s on 4 vCPUs (AMD EPYC).", "r²SCAN+rVV10 single point, 2 runs (12 atoms): 14 s (3×3×3 k-mesh) and 21 s (24 k-points, spin-polarised) on 4 vCPUs (Intel Xeon).", "r²SCAN+rVV10 single point (12 atoms, 96 k-points): 9 s on 16 vCPUs (Intel Xeon).", "r²SCAN+rVV10 relaxation (12 atoms, 24 k-points, 5 steps): 5 s on 16 vCPUs (AMD EPYC).", "r²SCAN+rVV10 single point with band energies (12 atoms, 36 k-points, bands at 69 k-points): 5 s on 16 vCPUs (AMD EPYC).", "r²SCAN+rVV10 single point with band energies (12 atoms, 36 k-points, bands at 5 k-points): 20 s on 4 vCPUs (Intel Xeon).", "r²SCAN+rVV10+SOC single point with band energies (12 atoms, 3×3×3 k-mesh, bands at 11 k-points): 11 s on 16 vCPUs (Intel Xeon).", "Together these used 13 vCPU-minutes."]}}